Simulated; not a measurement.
{"step": "Al–O + H₂O → Al–OH + H–O", "site": "one of the stack's own Al–O bonds", "place": "0.6 Å into the amorphous Al₂O₃ from interface 1, amorphous Al₂O₃ under amorphous SiO₂", "stack": "amorphous Al₂O₃ on amorphous SiO₂", "series": ["the reactions of one bond (at Al6–O86, one of the stack's own Al–O bonds) in a stack of amorphous Al₂O₃ on amorphous SiO₂, by the reagent", "the step X–Y + H₂O → X–OH + H–Y (X and Y are the bond's own atoms), at the bonds of one interface in a stack of amorphous Al₂O₃ on amorphous SiO₂, at interface 1, amorphous Al₂O₃ under amorphous SiO₂"], "model": "The clean cell has 235 atoms and is 11.0 × 11.0 Å in the plane. It repeats 11 Å of amorphous Al₂O₃ and 13 Å of amorphous SiO₂, with no vacuum. The periodic stack has 11 Å of amorphous Al₂O₃ and 13 Å of amorphous SiO₂, with two abrupt interfaces and no hydrogen. Both glasses were melted and quenched together, with walls to keep their cations from mixing, on the learned potential NEP89, and then annealed on the learned potential PET-MAD, while a restraint kept the layers from polarising along the normal. This one was chosen from 8 that r²SCAN relaxed, by their energies, gaps, built-in fields and odd coordinations. r²SCAN aged it by keeping whichever of 140 local disturbances lowered it, and relaxed its atoms and its period at a fixed area. It is one model of many possible local structures.", "method": "Plane-wave PAW DFT in our DFT code, with waves that fade out about a cutoff of 510 eV and end at 561, the one k-point (¼, ¼, ¼) and 0.01 eV of Gaussian smearing. A model of springs sketched routes for this step, with its possible partners and the sides from which they meet. PET-MAD and another learned potential followed those, and proposed 3 routes. The meta-GGA r²SCAN took a single point at each one's top, and relaxed the ends of each, with all atoms free in a fixed lattice. It ran a climbing-image nudged elastic band of five inner images on 3 of them, and the one with about the lowest top is given, with a preference for the named bonds and for low ends. The screened hybrid HSE06 then relaxed that route's ends and band again. The values in the double range-separated hybrid HISS are single points on HSE06's structures. The values in r²SCAN+rVV10 and the GGA RPBE are single points on r²SCAN's structures. The periodic images of each stage's fitted dipole are removed by this study's own model of layered dielectrics. Every functional's start, top and end were solved with a search for lower electronic states. This is one step at one site of one model, and another mechanism can be lower. The energies have no vibrations, tunnelling or temperature.", "known_errors": "Against 10 measured activation energies of H₂'s reaction with dangling bonds and of the H's loss, with zero-point terms, HSE06 was 0.35 eV off on average (16% of their size). That missed our marks, but beat predicting no change between like cases. The others' mean misses were: HISS 0.36 eV (17%), r²SCAN 0.39 eV (18%). At the Si and Ge of a channel, its barriers counted from H₂ in the gas were on average 0.33 eV too low (21%), and its energies to free an H atom 0.48 eV too high (18%). Some of the measured barriers count from H₂ dissolved in the oxide, which could move that first error by 0.1 eV (6%) either way. Those are all in Si, SiGe, SiC or SiO₂, and no other material's, passivant's or step's energy was checked. In 162 cases drawn at random, a wider search from another seed found a top over 0.1 eV lower in r²SCAN for 11, by up to 1.05 eV (65% of its barrier). In 124 cases, VASP's r²SCAN barrier on the same structures differed by 0.01 eV on average (0.9%).", "notes": ["In HSE06 and r²SCAN the step between the relaxed ends differs from its name, as O116–H238 also breaks.", "In HSE06 and r²SCAN the program warned that an end may lie above its minimum, which would make the barrier from it too low.", "In HSE06 the path passes a well of at least 0.51 eV, so it is more than one step, and only one of its tops was climbed.", "In HSE06 the path dips at least 0.51 eV under its end on that side of the top, so the barrier from that dip is higher.", "In r²SCAN the path passes a well of at least 0.54 eV, so it is more than one step, and only one of its tops was climbed.", "In r²SCAN the path dips at least 0.54 eV under its end on that side of the top, so the barrier from that dip is higher."], "conventions": "The reaction energy is the end's less the start's. Each is this route's own local minimum, with the reactants or the products side by side, and their lowest form can lie well under it. Atoms keep their numbers in the clean stack, but for added ones and the site's own H, which follow those, and z runs across the layers. Each near atom is given in one periodic image, so a bond may cross the cell's edge. An IAO charge is an atom's charge in our DFT code's intrinsic atomic orbitals.", "bonds_in_HSE06": {"broken": ["Al6–O86", "Al8–O77", "Al31–O94", "Al32–O58", "Al44–O58", "O116–H238", "O236–H238"], "formed": ["Al6–O94", "Al8–O116", "Al23–O58", "Al47–O116", "Al52–O236", "O86–H238"]}, "barrier_eV": {"HSE06": 1.19, "HISS": 1.23, "r²SCAN": 1.17, "r²SCAN+rVV10": 1.17, "RPBE": 1.08}, "reverse_barrier_eV": {"HSE06": 0.3, "HISS": 0.3, "r²SCAN": 0.22, "r²SCAN+rVV10": 0.16, "RPBE": 0.53}, "reaction_energy_eV": {"HSE06": 0.89, "HISS": 0.93, "r²SCAN": 0.95, "r²SCAN+rVV10": 1.0, "RPBE": 0.55}, "eV over the neutral site alone and H₂O in the gas": {"start": {"HSE06": -0.97, "HISS": -1.12, "r²SCAN": -1.19, "r²SCAN+rVV10": -1.41, "RPBE": -0.08}, "top": {"HSE06": 0.21, "HISS": 0.12, "r²SCAN": -0.02, "r²SCAN+rVV10": -0.25, "RPBE": 1.0}, "end": {"HSE06": -0.09, "HISS": -0.18, "r²SCAN": -0.24, "r²SCAN+rVV10": -0.41, "RPBE": 0.47}}, "agreement_of_the_functionals": {"spread_of_the_barrier": "0.15 eV, or 13% of HSE06's barrier", "all_give_the_reaction_energy_one_sign": true}, "paths": {"HSE06": {"distance_along_it_angstrom": [0.0, 2.02, 3.79, 5.8, 7.85, 9.53, 11.53], "uncorrected_energy_eV": [0.0, 0.4, 1.19, 0.92, 0.38, 0.63, 0.88], "lengths_angstrom": {"Al6–O86": [1.97, 1.99, 2.51, 2.68, 2.84, 2.8, 3.01], "Al6–O94": [3.4, 3.42, 3.27, 3.25, 3.18, 2.75, 1.89], "Al8–O77": [1.9, 1.88, 1.9, 2.01, 2.58, 2.52, 2.4], "Al8–O116": [2.74, 3.06, 3.0, 2.56, 2.04, 2.03, 2.0], "Al23–O58": [3.22, 3.19, 3.1, 3.16, 3.14, 2.01, 1.97], "Al31–O94": [1.85, 1.84, 1.84, 1.85, 1.87, 1.88, 2.89], "Al32–O58": [2.02, 1.96, 1.95, 2.03, 2.07, 3.14, 3.35], "Al44–O58": [2.15, 2.26, 2.22, 2.05, 2.02, 2.95, 3.19], "Al47–O116": [2.36, 2.82, 2.79, 1.95, 1.92, 1.94, 1.96], "Al52–O236": [2.8, 3.02, 2.95, 2.52, 1.91, 1.91, 1.88], "O86–H238": [2.46, 2.21, 1.15, 0.98, 1.08, 0.99, 1.0], "O116–H238": [1.36, 2.22, 2.4, 2.9, 2.73, 2.82, 3.53], "O236–H238": [1.07, 0.96, 1.25, 2.33, 3.09, 2.78, 2.23]}}, "r²SCAN": {"distance_along_it_angstrom": [0.0, 2.04, 3.73, 5.74, 7.88, 9.57, 11.56], "uncorrected_energy_eV": [0.0, 0.43, 1.17, 0.89, 0.41, 0.7, 0.95], "lengths_angstrom": {"Al6–O86": [1.97, 1.98, 2.5, 2.68, 2.85, 2.8, 3.01], "Al6–O94": [3.4, 3.42, 3.27, 3.26, 3.17, 2.76, 1.89], "Al8–O77": [1.9, 1.88, 1.9, 2.0, 2.6, 2.43, 2.33], "Al8–O116": [2.74, 3.07, 3.0, 2.57, 2.04, 2.04, 2.01], "Al23–O58": [3.22, 3.18, 3.1, 3.16, 3.14, 2.02, 1.98], "Al31–O94": [1.85, 1.84, 1.84, 1.85, 1.87, 1.89, 2.89], "Al32–O58": [2.02, 1.95, 1.95, 2.03, 2.07, 3.11, 3.34], "Al44–O58": [2.15, 2.26, 2.23, 2.06, 2.03, 2.94, 3.19], "Al47–O116": [2.3, 2.81, 2.77, 1.95, 1.92, 1.94, 1.96], "Al52–O236": [2.8, 3.02, 2.96, 2.55, 1.91, 1.92, 1.89], "O86–H238": [2.45, 2.17, 1.15, 0.99, 1.11, 0.99, 1.01], "O116–H238": [1.36, 2.21, 2.4, 2.88, 2.72, 2.79, 3.52], "O236–H238": [1.07, 0.97, 1.26, 2.34, 3.12, 2.78, 2.23]}}}, "hydrogen's_vibrations_in_r²SCAN": {"moving_atoms_with_all_others_held": ["H238"], "harmonic_modes_per_cm": {"start": [1116, 1415, 1905], "top": [444, 1413, 1597], "end": [864, 1429, 2783]}, "note": "The top's unstable mode needs atoms that are held here, so it isn't among these, and the top's zero-point term keeps a mode too many.", "zero_point_energy_to_add_eV": {"barrier": {"H": -0.061, "D": -0.043}, "reverse_barrier": {"H": -0.101, "D": -0.071}, "reaction_energy": {"H": 0.04, "D": 0.028}}}, "rates": {"about": "Estimates as (kT/h) exp(−barrier/kT), with any zero-point term above, and with no entropy or tunnelling. They are for atoms that already lie as at that end, so the supply of a reactant isn't in them. A barrier under 0.15 eV has none, nor has a path with no top between its ends, or an end that is held or that lies over a dip. The isotope ratio is from the harmonic partition functions of the modes above. An error of 0.1 eV is a factor of 18 at 125 °C, and of 6 at 400 °C.", "forward at 125 °C": {"log10_per_second": {"HSE06": -1.4, "HISS": -1.9, "r²SCAN": -1.1, "r²SCAN+rVV10": -1.1, "RPBE": 0.0}, "spread_in_decades": 1.9, "rate_over_that_with_D_for_every_moving_H": 1.5}, "forward at 400 °C": {"log10_per_second": {"HSE06": 4.7, "HISS": 4.4, "r²SCAN": 4.8, "r²SCAN+rVV10": 4.8, "RPBE": 5.5}, "spread_in_decades": 1.1, "rate_over_that_with_D_for_every_moving_H": 1.2}}, "electrons_in_HSE06": {"gap of amorphous Al₂O₃, eV": 5.44, "start": {"iao_charges": {"O236": -0.72, "H237": 0.38, "H238": 0.37, "Al6": 1.32, "O86": -0.9}}, "top": {"iao_charges": {"O236": -0.74, "H237": 0.4, "H238": 0.39, "Al6": 1.37, "O86": -0.84}}, "end": {"iao_charges": {"O236": -0.8, "H237": 0.39, "H238": 0.38, "Al6": 1.35, "O86": -0.78}}}, "ends_in_HSE06": {"start": [{"atom": "O236", "bonds_angstrom": {"H237": 1.025, "H238": 1.067, "Al6": 1.833}, "bond_angles_degrees": [96.0, 111.2, 121.8]}, {"atom": "H237", "bonds_angstrom": {"O236": 1.025}}, {"atom": "H238", "bonds_angstrom": {"O236": 1.067, "O116": 1.356}, "bond_angles_degrees": [161.9]}, {"atom": "Al6", "bonds_angstrom": {"O110": 1.739, "O206": 1.815, "O236": 1.833, "O98": 1.892, "O86": 1.967}}, {"atom": "O86", "bonds_angstrom": {"Si164": 1.65, "Al52": 1.758, "Al6": 1.967}, "bond_angles_degrees": [109.4, 118.5, 120.3]}], "end": [{"atom": "O236", "bonds_angstrom": {"H237": 0.977, "Al6": 1.814, "Al52": 1.879}, "bond_angles_degrees": [109.2, 110.1, 126.3]}, {"atom": "H237", "bonds_angstrom": {"O236": 0.977}}, {"atom": "H238", "bonds_angstrom": {"O86": 1.002}}, {"atom": "Al6", "bonds_angstrom": {"O110": 1.784, "O98": 1.797, "O236": 1.814, "O94": 1.89, "O206": 1.896}}, {"atom": "O86", "bonds_angstrom": {"H238": 1.002, "Si164": 1.676, "Al52": 1.846}, "bond_angles_degrees": [105.5, 110.2, 142.8]}]}, "near_atoms_in_HSE06_angstrom": {"start": {"H238": [-0.32, 0.13, -1.74], "O86": [0.82, 0.66, 0.37], "O236": [0.23, -0.79, -1.66], "H237": [0.66, -0.74, -2.59], "Al6": [1.49, -1.04, -0.35], "Al52": [0.76, 1.86, -0.92], "O206": [0.45, -1.88, 0.87], "O116": [-0.62, 1.44, -1.93], "Al39": [-1.37, -2.27, 0.3], "Si164": [1.26, 1.16, 1.88], "O77": [-1.87, 2.29, 0.95], "O110": [3.14, -0.58, -0.04], "O104": [1.66, -0.24, 2.6], "Si133": [0.82, -1.63, 2.48], "O62": [2.25, 1.54, -1.85], "O178": [0.36, 3.4, -0.25], "O203": [0.1, 1.97, 2.65], "O166": [2.41, 2.21, 1.63], "O98": [2.01, -2.55, -1.37], "O94": [-0.91, -3.34, -1.05], "Al8": [-1.53, 3.55, -0.44], "O189": [1.31, -0.41, -3.86], "Al47": [-2.84, 1.04, -2.61], "Al23": [0.64, -3.55, -1.76], "Al34": [1.95, 1.21, -3.63], "O205": [-1.75, 1.12, -4.11], "O75": [0.22, -3.16, -3.44], "Al31": [-2.57, -3.54, -1.83], "Al26": [1.19, -2.03, -4.47], "Al32": [-3.05, 4.33, -3.0], "O58": [-1.99, -4.96, -2.99], "Al44": [-3.21, -4.49, -4.69]}, "top, those over 0.1 Å from the start": {"H238": [0.0, 0.0, 0.0], "O86": [0.65, 0.8, 0.52], "O236": [-0.14, -0.85, -0.91], "H237": [-0.31, -0.12, -1.62], "Al6": [1.56, -1.37, -0.37], "Al52": [0.89, 1.92, -0.86], "O206": [0.66, -1.99, 1.01], "O116": [-0.29, 1.33, -1.97], "Al39": [-1.31, -2.17, 0.16], "Si164": [1.24, 1.2, 2.02], "O110": [3.07, -0.58, -0.11], "O104": [1.67, -0.19, 2.7], "Si133": [0.9, -1.64, 2.59], "O62": [2.33, 1.62, -1.83], "O203": [0.12, 2.06, 2.79], "O98": [1.96, -2.64, -1.51], "Al47": [-2.98, 1.04, -2.65], "Al23": [0.58, -3.67, -1.89], "O75": [0.14, -3.22, -3.52]}, "end, those over 0.1 Å from the start": {"H238": [0.4, 0.02, 0.9], "O86": [0.62, 1.0, 0.86], "O236": [0.52, -0.25, -1.3], "H237": [0.58, -0.38, -2.27], "Al6": [1.42, -1.58, -0.47], "Al52": [0.61, 1.58, -0.89], "O206": [0.46, -1.43, 1.16], "O116": [-1.01, 1.84, -1.78], "Al39": [-1.25, -2.21, 0.47], "Si164": [1.14, 1.41, 2.4], "O77": [-1.86, 2.2, 1.2], "O110": [2.96, -0.84, 0.04], "O104": [1.55, -0.03, 3.05], "Si133": [0.85, -1.47, 2.76], "O178": [0.43, 3.31, -0.36], "O203": [-0.05, 2.16, 3.16], "O166": [2.31, 2.43, 2.17], "O98": [2.16, -2.74, -1.63], "O94": [-0.08, -2.71, -0.69], "Al8": [-1.4, 3.51, -0.76], "O189": [1.36, -0.23, -3.97], "Al47": [-2.65, 1.0, -2.47], "Al23": [0.58, -3.68, -1.9], "Al34": [1.96, 1.33, -3.6], "O75": [0.37, -2.91, -3.54], "Al26": [1.33, -1.85, -4.51], "Al32": [-3.29, 4.11, -3.07], "O58": [-1.19, -4.35, -2.47], "Al44": [-3.29, -4.47, -4.86]}}, "other_routes_in_r²SCAN": ["Its top lies 0.00 eV over the given one's, and in it O189–H237 also breaks.", "Its top lies 1.04 eV over the given one's, and in it O77–H238 also forms."], "run_times": ["r²SCAN relaxation in our DFT code (235 atoms): 40 s on 16 vCPUs (AMD EPYC).", "r²SCAN single point with a search for lower states in our DFT code, 4 runs (235 to 238 atoms): 67 to 280 s each on 16 vCPUs (AMD EPYC, AMD EPYC 9755, Intel Xeon).", "sketches of the reaction's routes from a model of springs: 5 s on 2 vCPUs (Intel Xeon).", "searches for saddles and their ends with a learned potential, and not DFT (238 atoms): 85 s on one shared H100.", "r²SCAN single point in our DFT code, 3 runs (238 atoms): 38 to 76 s each on 16 vCPUs (AMD EPYC 9755, Intel Xeon, Intel Xeon 6975P-C).", "r²SCAN relaxation of a reaction's end in our DFT code, 8 runs (238 atoms): 62 to 328 s each on 16 vCPUs (AMD EPYC, AMD EPYC 9755, Intel Xeon).", "search of the reaction's routes with the learned potential PET-MAD (238 atoms): 1,276 s on 16 vCPUs (AMD EPYC).", "r²SCAN elastic band in our DFT code, 3 runs (238 atoms): 1,142 to 2,368 s each on 16 vCPUs (AMD EPYC, Intel Xeon).", "HSE06 relaxation in our DFT code (235 atoms): 16 s on one H200.", "HSE06 single point with a search for lower states in our DFT code (235 atoms): 25 s on one H200.", "HSE06 relaxation of a reaction's end in our DFT code, 2 runs (238 atoms): 359 to 366 s each on 16 vCPUs (AMD EPYC 9755, Intel Xeon).", "HSE06 elastic band in our DFT code (238 atoms): 5,322 s on 16 vCPUs (Intel Xeon).", "HSE06 single point with a search for lower states in our DFT code, 3 runs (238 atoms): 26 to 27 s each on one H100.", "HISS single point with a search for lower states in our DFT code, 3 runs (238 atoms): 39 to 42 s each on one H100.", "HISS single point with a search for lower states in our DFT code (235 atoms): 36 s on one H200.", "RPBE single point with a search for lower states in our DFT code, 4 runs (235 to 238 atoms): 78 to 105 s each on 16 vCPUs (Intel Xeon).", "r²SCAN+rVV10 single point with a search for lower states in our DFT code, 4 runs (235 to 238 atoms): 74 to 158 s each on 16 vCPUs (AMD EPYC, AMD EPYC 9755, Intel Xeon).", "r²SCAN displacements of hydrogen in our DFT code, 3 runs (238 atoms): 220 to 336 s each on 16 vCPUs (Intel Xeon)."]}